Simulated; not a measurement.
{"formula": "AgInNpS4", "space_group": "Imma", "property": "band gap", "method": {"name": "HSE06, without phonons or spin–orbit coupling", "program": "dft", "known_error": "We have no test on such magnets, and in our tests on four magnetic dioxides of actinides HSE06 missed the measured gap by 0.3 eV on average."}, "notes": ["Whether the gap is direct is judged in the zone of the magnetic cell, which is twice as large as the crystal's primitive cell and folds its bands.", "Spin–orbit coupling, which is left out, splits a partly filled f shell, and may change this gap markedly.", "The remaining notes are on the crystal's structure and ground state.", "A partly filled 5f shell has several states in r²SCAN, and a calculation can end in one that is up to 0.1 eV per atom above the lowest, with another gap and another ranking of the magnetic orders.", "The ground state's moments on neptunium are the spins alone, without the orbital moments that spin–orbit coupling brings. The real moments on neptunium, and their order, may be quite different, or they may vanish.", "r²SCAN puts the filled 5f levels of neptunium too high and the empty ones too low, so the real gap may be much wider than r²SCAN's.", "r²SCAN can choose the wrong magnetic order, or give one to a crystal that really has none."], "structure": {"cell": {"a": 7.65, "b": 8.055, "c": 11.017}, "sites": [["Ag", "4e", 0, 0.25, 0.6397], ["In", "4c", 0.25, 0.25, 0.25], ["Np", "4a", 0, 0, 0], ["S", "8h", 0, 0.0269, 0.2469], ["S", "8i", 0.2357, 0.25, 0.0039]], "relaxed_in": "r²SCAN", "starting_structure": "a calculated one from the Alexandria database"}, "values": {"band_gap_eV": 1.98, "gap_type": "indirect", "least_direct_gap_eV": 2.16, "band_gap_with_spin_orbit_eV": null}, "ground_state": {"method": "r²SCAN", "program": "dft", "energy_above_hull_meV_per_atom": 37, "band_gap_eV": 1.01, "band_gap_with_spin_orbit_eV": 1.0, "magnetic_order": "antiferromagnetic"}, "notes_on_the_results": {"notes": ["HSE06 with spin–orbit coupling isn't set up here for magnets. The change that the coupling makes in r²SCAN would leave a gap of 1.97 eV, but what it does to this partly filled shell there needn't hold in HSE06."]}, "run_times": {"this_property": ["HSE06 single point with band energies, 2 runs (28 atoms, 15 k-points, bands at 6 k-points, spin-polarised): 9.5 to 16 min each on 32 vCPUs.", "PBEsol+U single point, 2 runs (28 atoms, 4 k-points, spin-polarised): 30 s to 5.1 min each on 4 vCPUs (Intel Xeon).", "PBEsol+U search for the lowest filling of the orbitals (28 atoms, 4 k-points, spin-polarised, light settings): 6.4 min on 4 vCPUs (Intel Xeon).", "Together these used 14 vCPU-hours."]}}